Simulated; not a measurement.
{"formula": "Nd3CoAlS7", "space_group": "P6_3", "property": "refractive index and optical absorption", "method": {"name": "r²SCAN by independent particles, moved to HSE06's gap, without excitons, local fields, phonons or spin–orbit coupling", "program": "our DFT code", "known_error": "We have no test on magnets or with 4f electrons held in the core, and in our tests on 54 other crystals with direct gaps over 1.2 eV, it missed the refractive index measured below the gap by 3% on average."}, "notes": ["HSE06 can open a false gap in a magnetic chalcogenide, pnictide or intermetallic compound of V, Cr, Fe, Co or Ni that is really a metal, or make a real gap far too wide: in one of our tests three times the measured one.", "The onsets share the error of HSE06's gap. In our tests on 44 magnetic insulators of 3d metals, HSE06 missed the measured gap, mostly an edge of absorption, by 0.7 eV on average, and was usually too wide.", "The remaining notes are on the crystal's structure and ground state.", "Nd is calculated as trivalent, with its 4f electrons held in the core, so their moment and levels are left out. Its PAW file is pslibrary's, regenerated with an added f projector that was set by agreement with VASP.", "r²SCAN can choose the wrong magnetic order, or give one to a crystal that really has none."], "caution": "Some of these results are doubtful; see the notes after them.", "values": {"refractive_index_at_long_wavelengths": 2.47, "electronic_permittivity": 6.12, "refractive_index_at_589_nm": 2.69, "refractive_index_at_589_nm_by_polarisation": {"across c": 2.59, "along c": 2.89}, "birefringence_at_long_wavelengths": 0.069, "birefringence_at_589_nm": 0.323, "abbe_number": null, "onset_of_direct_absorption_at_1_per_μm_eV": 2.22, "onset_above_band_gap_eV": 0.2, "onset_of_direct_absorption_at_10_per_μm_eV": 3.97, "direct_absorption_at_589_nm_per_μm": 0.67, "efficiency_of_an_ideal_solar_cell_0.5_μm_thick_by_direct_absorption_percent": 17.2}, "structure": {"cell": {"a": 9.903, "c": 6.196}, "sites": [["Nd", "6c", 0.153, 0.3765, 0], ["Co", "2a", 0, 0, 0.3145], ["Al", "2b", "1/3", "2/3", 0.4237], ["S", "2b", "1/3", "2/3", 0.7826], ["S", "6c", 0.0961, 0.23, 0.5806], ["S", "6c", 0.095, 0.5719, 0.278]], "relaxed_in": "r²SCAN", "starting_structure": "a calculated one from the Materials Project"}, "ground_state": {"method": "r²SCAN", "program": "our DFT code", "energy_above_hull_meV_per_atom": 12, "magnetic_order_without_4f_moments": "antiferromagnetic", "kind_of_order_is_decided_in_this_method": false}, "notes_on_the_results": {"notes": ["Every transition is moved up by 1.23 eV, which makes the least direct gap 2.03 eV, as in HSE06. That is also its band gap.", "The transition across r²SCAN's least direct gap is forbidden or nearly so: its Kane energy 2|p|²/m is under 0.01 eV. The first transition at that point whose mean Kane energy is 1 eV or more lies 2.65 eV higher.", "Some polarisation reaches 1 per μm at 2.07 eV, and at 3.09 eV all of them do, a spread of 1.02 eV. By axis, it is first reached at 2.43 eV across c and 2.21 eV along c. In between, the strongest absorption falls back to 0.46 per μm, at 2.20 eV.", "Up to 9 eV, the mean ε₂, smoothed, has peaks of 1.3 at 2.4 eV and 10 at 7.0 eV.", "Light of 589 nm lies above the direct gap, so the index there is the real part of a complex one, which we haven't tested and which can change fast with the wavelength. The mean index doesn't rise from 656 nm to 486, where it is 2.61 and 2.59, so it has no Abbe number.", "Sunlight (AM1.5G) offers 14.0 mA/cm² above the band gap of 2.03 eV, of which a film 500 nm thick on a mirror, with no reflection at its front, absorbs 10.8. With only the radiative loss of a perfect absorber with that gap, a film's efficiency would be 17.2%. That is as uncertain as the absorption near the edge.", "The shift exceeds the gap that it corrects, so the strength of the absorption near the edge is uncertain. Where that absorption is strong, the index is uncertain too, even at long wavelengths. In a magnet one shift for all transitions is crude, and those within an ion's own shell, which colour many such crystals, are missing. Its magnetic order, with its orbitals, has less symmetry than the given structure, and so adds to any difference between polarisations. Domains, or warmth, would average that part out. The 4f electrons of Nd are held in the core, so every transition from or to them is missing, and the real crystal can absorb light below these onsets.", "The order of its spins splits polarisations that the given structure makes alike, so the spread of the onsets is unsure, and the birefringence may owe something to that order.", "The remaining notes are on the crystal's structure and ground state.", "In its magnetic order, a distortion shifts atoms by up to 0.02 Å, which is averaged out in the structure that is given.", "Without a U, the gap in r²SCAN of a compound with moments on an open d shell can be several times too narrow."]}, "run_times": {"this_property": ["Our DFT code, HSE06 single point with band energies (48 atoms, 6 k-points, bands at 6 k-points, spin-polarised): 62 min on 32 vCPUs (AMD EPYC).", "Our DFT code, r²SCAN single point with independent-particle optics (48 atoms, 48 k-points, 276 empty bands, spin-polarised): 2.9 h on 16 vCPUs (AMD EPYC).", "Our DFT code, r²SCAN single point with independent-particle optics (48 atoms, 48 k-points, 1 k-point for the optics, 148 empty bands, spin-polarised): 19 min on 32 vCPUs (AMD EPYC).", "Together these used 90 vCPU-hours."]}}